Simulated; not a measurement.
{"formula": "CeAgSn", "space_group": "P6_3mc", "property": "magnetic ground state among collinear orders", "method": {"name": "r²SCAN", "program": "dft", "known_error": "On compounds of Ce, Yb and the actinides in our tests, it told rightly whether a magnet has a net moment or is an antiferromagnet in 29 of 41, and gave moments to 30 of 43 that have no magnetic order."}, "notes": ["The moments are spins alone, and a site's is that within a sphere whose radius is about 0.4 of its atom's shortest bond.", "The values with spin–orbit coupling rest on a further run, with no atom moved and the spins started along c. All the others leave it out. A small change in Ce's spin doesn't show that the coupling matters little.", "r²SCAN leaves the 4f electron of trivalent Ce at the Fermi level, which can make an insulator a metal. A partly filled 4f shell has several states in r²SCAN, and a calculation can end in one that is up to 0.1 eV per atom above the lowest.", "r²SCAN can give a metal moments that are too large, or that the real one lacks, and can choose the wrong order.", "The moment on Ce is the spin alone, without the orbital moment, which opposes the spin and is usually larger."], "caution": "Some of these results are doubtful; see the notes after them.", "structure": {"cell": {"a": 4.806, "c": 7.764}, "sites": [["Ce", "2a", 0, 0, 0], ["Ag", "2b", "1/3", "2/3", 0.2007], ["Sn", "2b", "1/3", "2/3", 0.7803]], "relaxed_in": "r²SCAN", "starting_structure": "a calculated one from the Materials Project"}, "values": {"magnetic_order": "antiferromagnetic", "kind_of_order_is_decided_in_this_method": true, "net_moment_μB_per_formula_unit": 0.0, "site_moments_μB": {"Ce": [1.06, -1.06]}, "with_spin_orbit": {"sizes_of_spin_moments_μB": {"Ce": 1.05}}, "without_it_on_the_same_k_points": {"sizes_of_spin_moments_μB": {"Ce": 1.06}}, "list_of_orders": [{"order": "the ground state's order (spins opposed in none of the Ce–Ce pairs at 3.88 Å and 2/3 at 4.81 Å)", "energy_meV_per_magnetic_atom": -6.5}, {"order": "parallel spins", "energy_meV_per_magnetic_atom": 0}, {"order": "spins opposed in half of the Ce–Ce pairs at 3.88 Å and 2/3 at 4.81 Å", "energy_meV_per_magnetic_atom": 4.0}, {"order": "spins opposed in half of the Ce–Ce pairs at 3.88 Å and none at 4.81 Å", "energy_meV_per_magnetic_atom": 5.9}, {"order": "spins opposed in all of the Ce–Ce pairs at 3.88 Å and 2/3 at 4.81 Å", "energy_meV_per_magnetic_atom": 9.6}]}, "ground_state": {"method": "r²SCAN", "program": "dft", "energy_above_hull_meV_per_atom": 0}, "notes_on_the_results": {"notes": ["By their coarse meshes of k-points, the list's energies can be several meV off.", "Learned potentials relaxed some other structures of this formula and put them higher, and DFT didn't calculate them, so one may still be lower.", "Spins are parallel out to 3.88 Å, and opposed in 2/3 of the Ce–Ce pairs at 4.81 Å and in 2/3 at 6.18 Å. The spins form alternating (100) layers, 4.2 Å apart.", "This is the lowest state found from seven collinear starts. The list's distances and energies, per Ce, are from rougher runs with fewer k-points, on the structure relaxed from parallel spins. With the full k-points, and relaxed only where that promised a gain, this state lies 6.7 meV per Ce below parallel spins. Relaxing this order promised next to no gain, so its structure is the one to which the parallel start relaxed. The list leaves out further states, from +9.9 up."]}}